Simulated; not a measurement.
{"material": "amorphous Zn₃₉Ga₃₁In₁₆Sn₁₄ oxide", "family": "amorphous oxide semiconductors", "design": {"base": "Zn", "second": "In", "second_percent": 16, "third": "Sn", "third_percent": 14, "fourth": "Ga", "fourth_percent": 31}, "nominal_atomic_percent": {"Ga": 13.05, "In": 6.74, "O": 57.89, "Sn": 5.89, "Zn": 16.42}, "method": "One cell of this glass, which learned potentials quenched from the melt and DFT then relaxed. One cell's values scatter about the glass's. Springs kept the hot anions from pairing. So fast a quench leaves more disorder than a real glass has, and the composition may really crystallise or unmix. VASP then calculated the cells in r²SCAN+rVV10 at one k-point, without spin. A cell counts as relaxed if no force is over 0.15 eV/Å. A learned potential proposes how the ions follow a strain or a field, and directions in which it slides are pinned. That can leave one cell's modulus a fifth too high. The moduli are Voigt's averages, an upper bound. Neighbours are counted within 1.32 times the cation's usual distance to its three nearest anions, and their means are over the cations. The mean bond length averages each kind of bond's median. The formation energy is from the elements' crystals and molecules, whose runs had their own cutoff and k-meshes, with no correction. The electrons' responses are plain r²SCAN's. The spectrum is of independent electrons on a finer mesh, with the empty bands raised by HSE06's shift. Tauc's line is fitted where α is 30,000 to 200,000 per cm, and no gap is given where it ends well below the cells' lowest transitions. The index is at 633 nm, from ε∞ in a finite field, with that spectrum's dispersion.", "check_against_measurements": {"summary": "Against measurements on dense films and bulk glasses of oxides and oxynitrides, this method's mean error, and its root-mean-square error in a change, were: density 1% low and 5% (45 cases); Young's modulus 18% low and 21% (29 cases); index 1% high and 3% (34 cases); dielectric constant κ 3% low and 37% (76 cases); Tauc gap 13% low and 23% (31 cases, and 1 with no value). Over amorphous materials of all sorts, they were 1% high and 2% for 50 bond lengths, and 1% high and 13% for 53 coordination numbers. No formation energy or thermal conductivity was compared.", "properties": {"density": {"bar": "met", "least_change_taken_as_resolved": "12%"}, "Young's modulus": {"bar": "missed, with an error in a change of 21% (23% among films), against a bar of 11% and 64% for predicting no change", "least_change_taken_as_resolved": "26%"}, "refractive index": {"bar": "missed, with an error in a change of 4.1% among films, against a bar of 3.5% and 19% for predicting no change", "least_change_taken_as_resolved": "7%"}, "dielectric constant κ": {"bar": "missed, with an error in a change of 37% (45% among films), against a bar of 15% and 90% for predicting no change", "least_change_taken_as_resolved": "57%"}, "mean bond length": {"bar": "missed, with an error in a change of 2.7% among films, against a bar of 2% and 22% for predicting no change", "least_change_taken_as_resolved": "4%"}, "mean coordination number": {"bar": "missed, with an error in a change of 13% (15% among films), against a bar of 10% and 69% for predicting no change", "least_change_taken_as_resolved": "17%"}}}, "atoms_in_the_cell": {"Ga": 13, "In": 7, "O": 59, "Sn": 6, "Zn": 17}, "density_g_per_cm3": 6.001, "youngs_modulus_gpa": 121.124, "mean_coordination": 4.884, "mean_bond_length_angstrom": 2.004, "formation_energy_ev_per_atom": -1.798, "bulk_modulus_gpa": 109.764, "shear_modulus_gpa": 46.017, "failures": [], "structure_from_the_learned_potential": {"cubic_cell_side_angstrom": 10.76, "positions_angstrom": {"Ga": [[5.909, 8.658, 2.006], [7.833, 7.707, 7.977], [0.666, 1.904, 1.547], [9.702, 2.833, 3.694], [7.453, 1.997, 9.159], [2.562, 7.118, 1.004], [7.995, 3.388, 6.27], [2.81, 5.95, 5.538], [8.594, 0.322, 1.262], [3.515, 8.314, 3.612], [5.48, 3.166, 0.565], [5.625, 0.525, 2.614], [1.762, 3.889, 7.601]], "In": [[6.079, 10.089, 9.813], [0.085, 4.87, 1.254], [0.234, 7.099, 8.96], [1.465, 0.225, 8.224], [5.462, 6.641, 10.435], [3.045, 8.437, 9.21], [2.424, 2.955, 4.211]], "O": [[3.068, 9.075, 5.281], [3.113, 3.719, 8.768], [2.416, 0.93, 4.447], [9.811, 3.74, 5.469], [3.348, 6.574, 10.066], [4.015, 6.491, 6.84], [5.22, 1.248, 4.339], [7.6, 9.533, 8.252], [7.836, 2.461, 4.427], [9.655, 1.61, 1.97], [10.061, 5.585, 10.163], [2.407, 4.164, 5.865], [6.841, 8.528, 0.376], [8.091, 1.777, 7.262], [5.349, 10.009, 6.465], [1.609, 0.349, 1.769], [6.127, 2.311, 2.065], [9.566, 7.474, 7.14], [9.256, 4.211, 2.491], [6.193, 3.854, 5.965], [1.016, 6.574, 5.19], [6.707, 7.308, 6.458], [7.353, 7.737, 2.877], [5.055, 10.452, 1.016], [0.682, 2.369, 7.76], [9.962, 6.794, 2.074], [6.558, 3.56, 9.837], [4.539, 7.421, 1.566], [3.135, 1.042, 7.191], [10.142, 1.167, 4.586], [6.396, 5.051, 3.378], [0.09, 0.379, 9.933], [2.886, 10.457, 9.706], [8.01, 9.797, 5.415], [10.349, 10.583, 7.323], [9.287, 8.178, 9.62], [4.822, 4.86, 0.745], [8.962, 2.994, 9.696], [7.008, 6.356, 9.006], [0.964, 3.143, 0.241], [3.756, 6.538, 4.074], [8.872, 6.416, 4.673], [4.986, 9.451, 3.425], [1.475, 8.572, 7.865], [4.105, 3.745, 3.469], [9.637, 9.531, 1.321], [0.791, 3.104, 3.013], [5.836, 1.11, 8.704], [2.04, 8.195, 2.495], [3.933, 2.286, 0.068], [7.898, 0.504, 10.325], [7.374, 10.636, 2.586], [2.072, 5.383, 1.383], [0.689, 5.434, 7.655], [5.095, 8.418, 8.979], [8.527, 4.8, 7.454], [0.189, 9.137, 4.578], [7.731, 5.967, 0.765], [1.299, 8.068, 10.627]], "Sn": [[8.137, 5.806, 2.862], [5.958, 3.178, 3.985], [10.027, 5.673, 6.175], [8.239, 4.857, 9.607], [8.731, 7.824, 0.744], [3.905, 0.171, 5.548]], "Zn": [[0.847, 0.011, 3.809], [8.293, 0.472, 4.203], [7.49, 8.023, 4.814], [0.706, 9.793, 0.541], [4.54, 5.506, 2.598], [4.964, 8.215, 6.921], [5.727, 5.599, 6.492], [4.083, 2.004, 8.735], [2.938, 4.259, 10.65], [1.407, 8.409, 5.973], [9.713, 9.26, 6.096], [3.308, 0.54, 0.641], [9.317, 10.181, 9.077], [7.021, 0.063, 6.876], [10.117, 1.613, 6.51], [0.367, 7.591, 3.415], [10.701, 2.353, 9.566]]}}, "structure_relaxed_by_dft": {"cubic_cell_side_angstrom": 10.741, "positions_angstrom": {"Ga": [[5.893, 8.677, 1.985], [7.802, 7.693, 7.941], [0.675, 1.898, 1.517], [9.681, 2.823, 3.675], [7.442, 1.996, 9.141], [2.56, 7.114, 1.012], [7.99, 3.38, 6.26], [2.81, 5.929, 5.524], [8.574, 0.325, 1.257], [3.506, 8.317, 3.606], [5.473, 3.159, 0.565], [5.611, 0.535, 2.626], [1.768, 3.881, 7.589]], "In": [[6.047, 10.065, 9.771], [0.095, 4.858, 1.265], [0.231, 7.085, 8.941], [1.468, 0.215, 8.219], [5.461, 6.623, 10.419], [3.043, 8.392, 9.179], [2.413, 2.94, 4.194]], "O": [[3.072, 9.055, 5.293], [3.124, 3.719, 8.758], [2.418, 0.916, 4.417], [9.803, 3.735, 5.451], [3.34, 6.53, 10.046], [3.985, 6.485, 6.853], [5.211, 1.263, 4.358], [7.578, 9.517, 8.234], [7.823, 2.449, 4.423], [9.641, 1.612, 1.959], [10.046, 5.584, 10.154], [2.412, 4.142, 5.852], [6.827, 8.508, 0.35], [8.091, 1.77, 7.256], [5.332, 10.008, 6.477], [1.615, 0.338, 1.769], [6.123, 2.31, 2.073], [9.547, 7.456, 7.122], [9.223, 4.199, 2.471], [6.179, 3.849, 5.973], [1.008, 6.545, 5.161], [6.679, 7.289, 6.423], [7.334, 7.727, 2.847], [5.06, 10.424, 1.011], [0.684, 2.361, 7.738], [9.94, 6.778, 2.063], [6.54, 3.565, 9.806], [4.51, 7.434, 1.555], [3.115, 1.053, 7.175], [10.133, 1.157, 4.571], [6.384, 5.044, 3.377], [0.105, 0.385, 9.936], [2.919, 10.422, 9.667], [7.986, 9.774, 5.408], [10.332, 10.559, 7.329], [9.275, 8.169, 9.604], [4.829, 4.861, 0.757], [8.948, 2.99, 9.705], [6.981, 6.331, 8.963], [0.981, 3.159, 0.224], [3.761, 6.541, 4.069], [8.854, 6.403, 4.66], [4.974, 9.464, 3.431], [1.466, 8.559, 7.853], [4.096, 3.75, 3.48], [9.615, 9.509, 1.339], [0.788, 3.111, 2.988], [5.822, 1.114, 8.685], [2.022, 8.21, 2.493], [3.921, 2.275, 0.084], [7.878, 0.496, 10.301], [7.357, 10.604, 2.583], [2.075, 5.382, 1.42], [0.697, 5.432, 7.643], [5.086, 8.38, 8.953], [8.53, 4.789, 7.451], [0.177, 9.113, 4.579], [7.703, 5.95, 0.748], [1.304, 8.053, 10.603]], "Sn": [[8.119, 5.797, 2.853], [5.946, 3.18, 3.997], [10.015, 5.661, 6.157], [8.226, 4.85, 9.596], [8.71, 7.811, 0.743], [3.896, 0.18, 5.544]], "Zn": [[0.845, 10.733, 3.785], [8.291, 0.453, 4.193], [7.475, 8.009, 4.786], [0.698, 9.758, 0.562], [4.524, 5.501, 2.6], [4.943, 8.203, 6.875], [5.706, 5.58, 6.543], [4.072, 1.995, 8.726], [2.943, 4.28, 10.632], [1.404, 8.387, 5.962], [9.688, 9.24, 6.101], [3.302, 0.518, 0.637], [9.3, 10.166, 9.071], [7.008, 0.08, 6.858], [10.109, 1.6, 6.489], [0.358, 7.571, 3.408], [10.689, 2.362, 9.54]]}}, "run_times": ["melt and quench on the learned potential PET-MAD-S 1.6 (with VASP's single points, to correct its pressure), 6 runs (100 to 102 atoms): 3,346 to 6,128 s each on 16 vCPUs (AMD EPYC).", "r²SCAN+rVV10 relaxation in VASP, 6 runs (100 to 102 atoms): 1,095 to 5,701 s each on 16 vCPUs (AMD EPYC, Intel Xeon).", "r²SCAN response to a field in VASP, 4 runs (100 to 102 atoms): 1,416 to 3,555 s each on 16 vCPUs (AMD EPYC, Intel Xeon).", "r²SCAN+rVV10 force constants in VASP, 4 runs (100 to 102 atoms): 1,427 to 2,233 s each on 16 vCPUs (AMD EPYC, Intel Xeon).", "r²SCAN+rVV10 elastic constants in VASP, 6 runs (100 to 102 atoms): 2,504 to 3,400 s each on 16 vCPUs (AMD EPYC, Intel Xeon).", "HSE06 levels in VASP, 4 runs (100 to 102 atoms): 384 to 2,003 s each on 16 vCPUs (AMD EPYC).", "r²SCAN optical spectrum in VASP, 4 runs (100 to 102 atoms): 1,810 to 2,023 s each on 16 vCPUs (AMD EPYC, Intel Xeon)."]}